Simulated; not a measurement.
{"formula": "GaCrWO6", "space_group": "P4_2nm", "property": "magnetocrystalline anisotropy and orbital moments", "method": {"name": "r²SCAN with spin–orbit coupling, in the projected form, by second variation, without the spins' canting", "program": "dft", "known_error": "On insulators with first-row d³ or high-spin d⁵ ions in our tests, it missed the measured anisotropy by up to 0.35 meV per magnetic atom. On eight of those in the DFT code, second variation missed by up to 0.13 meV, which was half of that crystal's measured value, and gave the wrong sign for one with a tiny anisotropy. r²SCAN has no unique form for spins that can tilt. On 60 random magnets with small cells, in the DFT code but with older PAW data and coarser k-meshes, the spin–orbit part in its multicollinear form, which we trust less, differed from the projected form's by a median of 21%, and had the other sign for 6."}, "notes": ["Spin–orbit coupling is added to the collinear state by second variation. In r²SCAN the spin moments within atomic spheres are Cr ±2.37 μB. This calculation leaves out the U, so its moments and gap differ from the ground state's. Without spin–orbit coupling, and on a rough k-mesh, the gap is about 1.5 eV.", "With so heavy an element, second variation can be a third off a self-consistent result.", "The anisotropy is for 0 K, and includes the dipolar energy. We haven't tested the orbital moments against measurements.", "The remaining notes are on the crystal's structure and ground state.", "In our tests on oxides, the gap in r²SCAN with a U missed measured ones by 0.5 eV on average, and was about as often too wide as too narrow.", "r²SCAN+U can choose the wrong magnetic order, or give one to a crystal that really has none."], "caution": "Some of these results are doubtful; see the notes after them.", "values": {"anisotropy_constant_MJ_per_m3": -0.048, "anisotropy_energy_meV_per_magnetic_atom": -0.028, "easy_plane_at_right_angles_to": "c", "direction_is_clear_of_the_known_error": false, "orbital_moments_μB": {"spins along c": {"Cr": -0.026}, "spins along a": {"Cr": -0.029}}}, "structure": {"cell": {"a": 4.581, "c": 8.903}, "sites": [["Ga", "2a", 0, 0, 0], ["Cr", "2a", 0, 0, 0.3296], ["W", "2a", 0, 0, 0.6637], ["O", "4c", 0.1945, 0.1945, 0.8259], ["O", "4c", 0.1959, 0.1959, 0.5044], ["O", "4c", 0.2007, 0.2007, 0.1639]], "relaxed_in": "r²SCAN+U (U = 1 eV on Cr and 3 eV on W)", "starting_structure": "a calculated one from the Alexandria database"}, "ground_state": {"method": "r²SCAN+U", "program": "dft", "energy_above_hull_meV_per_atom": 17, "magnetic_order": "antiferromagnetic"}, "notes_on_the_results": {"notes": ["In the calculated order, spins are opposed in all of the Cr–Cr pairs at 4.58 Å and in half at 5.51 Å. The real crystal's pattern can be another.", "The spins come out lying in the plane at right angles to c. Along c they cost 0.0281 meV per magnetic atom more, so K = −0.048 MJ/m³. K is less than semilocal functionals usually miss by in an insulator, so which direction is easier isn't settled.", "In meV per magnetic atom, the energy along a less that along c is made of −0.0385 from spin–orbit coupling in second variation and +0.0104 from the dipolar fields between the atoms (without a sample's shape). Half the change in each element's spin–orbit energy is Ga −0.0004, Cr −0.0302, W −0.0066, O +0.0004. That splits what two elements cause together equally between them, and would add up to the first part if second order were exact.", "Orbital moments are means over a site's atoms, projected on orthogonalised (Löwdin) atomic orbitals, in second variation, and positive where parallel to the atom's spin.", "The dipolar part is summed over the spin density of the run without spin–orbit coupling. It leaves out each atom's field on itself, taking an atom to be all the points that lie nearest to it. With touching spheres as the atoms, it would be +0.0059 meV per magnetic atom, in place of +0.0104.", "In its projected form, r²SCAN sees the spin density only along the direction that is being tested, so a tilt of the spins away from that direction has no exchange field. Symmetry lets the spins cant when they lie along some of these directions. The projected form leaves out the energy of that canting, which can exceed the whole anisotropy, and reverse its sign. Second variation in the multicollinear form, which includes canting but can also give an ion a false anisotropy, above all one of spin ½, would make the whole energy along a less that along c −0.0040 meV per magnetic atom, in place of −0.0281.", "The finest k-mesh has 256 points, with a smearing of 0.05 eV. The directions are compared by their free energies at that smearing. The PAW data and the cutoff, of 594 eV, are the defaults of the DFT code."]}, "run_times": {"this_property": ["r²SCAN single point (36 atoms, 32 k-points, spin-polarised): 14 s on 8 vCPUs (Intel Xeon).", "NumPy and SciPy, dipolar sum over the spin density: 14 s on 8 vCPUs (Intel Xeon).", "r²SCAN single point with force-theorem magnetic anisotropy, continued from the converged state, 3 runs (36 atoms, 32 k-points, spin-polarised): from 46 s to 2.8 min (256-point k-mesh for the non-self-consistent bands) on 8 vCPUs (Intel Xeon), summing to 6.2 min.", "Together these used 54 vCPU-minutes."]}}